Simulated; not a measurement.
{"formula": "RhSbSe", "space_group": "P2_13", "property": "band gap's change with temperature", "method": {"name": "the non-adiabatic theory of Allen, Heine and Cardona, with r²SCAN's electrons and harmonic phonons from displaced atoms in a supercell, and a learned potential's thermal expansion", "program": "VASP 6.6.1, with our DFT code for the Born charges, the electronic permittivity and the expansion's effect on the gap; UPET 0.3.1 for the learned potentials; phonopy 4.13.0 to test the phonons; and our own scripts for the force constants, the longest polar waves, Fröhlich's estimate and the expansion", "known_error": "In our tests on tetrahedral group IV, III–V and II–VI semiconductors, 12 slopes near 300 K were typically 12% off measurement, mostly too gentle, and 15 zero-point shifts 40% off (most against the values in Miglio et al., arXiv:2011.12765), mostly too large in size, but other crystals may err far more: in LiH the method missed nearly all of the gap's measured fall from 0 to 300 K."}, "notes": ["Each shift, and each change of the cell, is from the static crystal, whose atoms are at rest. A band edge's shift is positive upward in energy. The edges' wave vectors are the ground state's, and a real or warm crystal may order its valleys otherwise. Excitons, spin–orbit coupling and the phonons' anharmonicity are left out.", "The thermal expansion is by the quasi-harmonic approximation to first order, in the learned potential PET-OMAD, on a structure that the potential relaxed and DFT didn't. Its strains are put on the cell that is given, and DFT gives their effect on the gap.", "Such potentials' expansions are typically 10 to 20% off measurement, and sometimes far more.", "The phonons were calculated in one supercell, of 48 atoms and with one wave vector for its electrons, and interpolated to a mesh of 12×12×12, with a correction for longer polar waves.", "With Sb, spin–orbit coupling can change an edge and its shift.", "Fröhlich's binding, αħω, is what the field of the polar phonons alone would give a carrier at its band edge, and is only for comparison. Its mass is the square of the mean of √m over directions and over the edge's bands, a polar phonon's energy from the edge.", "A band edge's k is in the reciprocal vectors of the cell that is given.", "The gap at 300 K is the ground state's gap without spin–orbit coupling plus the shift, so it has that gap's error."], "caution": "Some of these results are doubtful; see the notes after them.", "structure": {"cell": {"a": 6.224}, "sites": [["Rh", "4a", 0.2539, 0.2539, 0.2539], ["Sb", "4a", 0.6271, 0.6271, 0.6271], ["Se", "4a", 0.8713, 0.8713, 0.8713]], "relaxed_in": "r²SCAN", "starting_structure": "a calculated one from the Materials Project"}, "values": {"slope_at_300_K_meV_per_K": -0.35, "zero_point_shift_meV": -53, "shift_at_300_K_meV": -127, "change_from_0_to_300_K_meV": -74, "band_gap_at_300_K_in_r²SCAN_eV": 0.75, "by_vibrations_at_a_fixed_lattice": {"slope_at_300_K_meV_per_K": -0.32, "zero_point_shift_meV": -49, "shift_at_300_K_meV": -116}, "by_thermal_expansion": {"slope_at_300_K_meV_per_K": -0.03, "zero_point_shift_meV": -5, "shift_at_300_K_meV": -11}, "valence_edge_at_a_fixed_lattice": {"at": "a point near k = (0.39, 0.33, 0)", "slope_at_300_K_meV_per_K": 0.19, "zero_point_shift_meV": 28, "shift_at_300_K_meV": 67}, "conduction_edge_at_a_fixed_lattice": {"at": "a point near k = (0.14, 0, 0)", "slope_at_300_K_meV_per_K": -0.13, "zero_point_shift_meV": -21, "shift_at_300_K_meV": -49}, "frohlich_coupling": {"hole": 0.15, "electron": 0.4}, "frohlich_binding_meV": {"hole": 4, "electron": 10}, "frohlich_mass_m_e": {"hole": 0.37, "electron": 2.6}, "mean_electronic_permittivity": 19.7, "mean_static_permittivity": 24.9, "mean_polar_phonon_meV": 26, "mean_phonon_meV": 22, "rms_displacement_along_one_axis_pm": {"Se": {"0 K": 3.6, "300 K": 6.5}, "Rh": {"0 K": 3.2, "300 K": 5.9}, "Sb": {"0 K": 3.2, "300 K": 6.3}}, "volume_change_in_a_learned_potential_percent": {"0 K": 0.37, "300 K": 0.88}}, "ground_state": {"method": "r²SCAN", "program": "our DFT code", "energy_above_hull_meV_per_atom": 0, "band_gap_eV": 0.88, "band_gap_with_spin_orbit_eV": 0.83, "magnetic_order": "none"}, "notes_on_the_results": {"notes": ["A second learned potential, PET-MAD, gives its own expansion, likewise of a structure that it relaxed, which moves the gap by −4 meV at 0 K and −8 meV at 300 K, with a slope of −0.025 meV/K.", "Halving that mesh moves the shifts at 0 and 300 K by 4 and 0 meV, and the slope by 0.02 meV/K.", "The valence edge's shift was taken 0.06 Å⁻¹ from it, at the nearest point that the sums' meshes hold, which makes it less sure.", "In VASP's runs for the vibrations, the gap between the wave vectors of the ground state's edges is 0.88 eV before any shift.", "The remaining notes are on the crystal's structure and ground state.", "Without spin–orbit coupling, a narrow gap in r²SCAN of a compound of Sb, Te, Hg or Tl can be too wide as well as too narrow."]}, "run_times": {"this_property": ["Our DFT code, r²SCAN single point, 8 runs (12 atoms): from 11 s (5×5×5 k-mesh) to 17 s (250 k-points) on 4 vCPUs (AMD EPYC), summing to 1.9 min.", "Our DFT code, r²SCAN DFPT permittivity and Born charges with their ground state (12 atoms, 5×5×5 k-mesh, further k-points of its own for the field's response): 32 s on 16 vCPUs (AMD EPYC).", "The learned potential PET-OMAD, relaxation, and quasi-harmonic phonons in supercells (12-atom unit cell): 2.0 min on 4 vCPUs (AMD EPYC).", "Our DFT code, r²SCAN single point with band energies, 7 runs (12 atoms, 5×5×5 k-mesh, bands at 34 k-points): 17 to 21 s each on 4 vCPUs (AMD EPYC), summing to 2.2 min.", "The learned potential PET-MAD, relaxation, and quasi-harmonic phonons in supercells (12-atom unit cell): 2.5 min on 4 vCPUs (AMD EPYC).", "Our DFT code, r²SCAN single point with band energies, 4 runs (12 atoms, 5×5×5 k-mesh): from 12 s (bands at 1 k-point) to 15 s (bands at 7 k-points) on 4 vCPUs (AMD EPYC), summing to 52 s."]}}